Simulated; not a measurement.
{"formula": "CdZn3S4", "space_group": "P-43m", "property": "second-order optical susceptibility", "method": {"name": "r²SCAN perturbation theory to third order, for the electrons at low frequency with the ions held", "program": "The DFT code, with our own scripts for the figures over directions", "known_error": "In our tests on 17 crystals with gaps over 1.5 eV in r²SCAN, a main entry was typically 15% from the one measured with infrared light and at worst 3 times it, in NaNO₂, and small entries were far rougher."}, "notes": ["The response has local fields but no excitons, and keeps r²SCAN's own gap, which is about 2.3 eV on its k-mesh, though a mesh can miss the band edges.", "d is half of χ⁽²⁾, in Voigt's notation with x, y and z along a, b and c. Symmetry, and Kleinman's at low frequency, gives the entries that aren't listed, and all change sign in the inverted crystal.", "A powder's d is Kurtz and Perry's root mean square over orientations, which ignores phase matching. The largest d is a size, without its sign.", "A direction in square brackets is a lattice vector's.", "The remaining notes are on the crystal's structure and ground state.", "The gap in r²SCAN is typically 20 to 30% too narrow, by our tests."], "values": {"powder_d_pm_per_V": 9.47, "largest_d_with_pump_and_harmonic_polarised_alike_pm_per_V": 12.9, "light_polarised_for_that_d": "along [111]", "d_pm_per_V": {"d14": 11.2}, "refractive_index": 2.338, "miller_ratio_pm_per_V": 0.106}, "structure": {"cell": {"a": 5.511}, "sites": [["Cd", "1a", 0, 0, 0], ["Zn", "3c", 0, 0.5, 0.5], ["S", "4e", 0.2625, 0.2625, 0.2625]], "relaxed_in": "r²SCAN", "starting_structure": "a calculated one from the Materials Project"}, "ground_state": {"method": "r²SCAN", "program": "dft", "energy_above_hull_meV_per_atom": 18, "magnetic_order": "none"}, "notes_on_the_results": {"notes": ["Miller's ratio is the powder's d over the cube of the mean linear susceptibility. The run bounds its own numerical error at 0.01 pm/V in an entry of d."]}, "run_times": {"this_property": ["r²SCAN DFPT Raman tensors and χ⁽²⁾ with their ground state (8 atoms, 4×4×4 k-mesh, 6×6×6 k-mesh for the density and further k-points of its own for the field's response): 80 s on 16 vCPUs (AMD EPYC)."]}}